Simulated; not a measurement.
{"formula": "Ta3Ge2", "space_group": "P4/mbm", "property": "Bader charges", "method": {"name": "r²SCAN, with Bader's analysis of the density", "program": "our DFT code", "known_error": "In our tests on over 100 crystals, our DFT code's and VASP's mean charges of an element differed by 0.01 e in the median, and by about 0.3 e at most, in perchlorates, where our DFT code's match a calculation with all the electrons."}, "notes": ["Sites are numbered by element in the order of the structure's list, and are given only where an element's atoms differ by 0.05 e or more.", "A Bader charge is not an oxidation state: in a salt it's usually smaller, and in an alloy it also counts how the atoms share the space.", "Our own script averages the atoms' charges, and gives any maximum of the density on a bond between two like atoms of a non-metal or metalloid to those atoms.", "Electrons between the atoms, as in an electride, count as an atom's unless the density has a maximum there.", "The values leave out spin–orbit coupling."], "structure": {"cell": {"a": 6.814, "c": 3.548}, "sites": [["Ta", "2a", 0, 0, 0], ["Ta", "4h", 0.1663, 0.6663, 0.5], ["Ge", "4g", 0.3658, 0.8658, 0]], "relaxed_in": "r²SCAN", "starting_structure": "a calculated one from the Open Quantum Materials Database"}, "values": {"mean_charges_e": {"Ta": 0.81, "Ge": -1.21}, "charges_of_unlike_sites_e": {"Ta1": 0.65, "Ta2": 0.89}, "mean_basin_volumes_Å3": {"Ta": 15.9, "Ge": 17.3}}, "ground_state": {"method": "r²SCAN", "program": "our DFT code", "energy_above_hull_meV_per_atom": 77, "magnetic_order": "none"}, "run_times": {"this_property": ["Our DFT code, r²SCAN single point with Bader charges (10 atoms, 500 k-points): 55 s on 4 vCPUs (AMD EPYC)."]}}